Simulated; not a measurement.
{"formula": "AgSb", "space_group": "P-1", "property": "band gap", "method": {"name": "HSE06, without phonons or spin–orbit coupling, but for the values that name the coupling", "program": "dft", "known_error": "In our tests HSE06 closed several narrow gaps, of up to 0.3 eV, and an optical one of 0.75 eV. A zero can also be false where the real crystal has a lower symmetry."}, "structure": {"cell": {"a": 4.457, "b": 4.736, "c": 5.103, "alpha": 110.84, "beta": 94.36, "gamma": 103.71}, "sites": [["Ag", "2i", 0.1602, 0.0244, 0.2804], ["Sb", "2i", 0.3018, 0.5661, 0.8054]], "relaxed_in": "r²SCAN", "starting_structure": "a calculated one from the Alexandria database"}, "values": {"band_gap_eV": 0.0, "band_gap_with_spin_orbit_eV": 0.0}, "ground_state": {"method": "r²SCAN", "program": "dft", "energy_above_hull_meV_per_atom": 121, "band_gap_eV": 0.0, "band_gap_with_spin_orbit_eV": 0.0, "magnetic_order": "none"}, "notes_on_the_results": {"notes": ["When HSE06 is made self-consistent with spin–orbit coupling, there is still no gap."]}, "run_times": {"this_property": ["HSE06 single point with band energies (4 atoms, 160 k-points, bands at 12 k-points): 23 s on 16 vCPUs (Intel Xeon).", "r²SCAN+SOC single point with band energies (4 atoms, 315 k-points, with a search for the band edges over many further k-points): 15 s on 16 vCPUs (Intel Xeon).", "HSE06+SOC single point with band energies (4 atoms, 160 k-points, bands at 5 k-points): 3.3 min on 16 vCPUs (Intel Xeon).", "Together these used 63 vCPU-minutes."]}}